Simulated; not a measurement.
{"formula": "YTa2Ga4", "space_group": "I4/mmm", "property": "relaxed structure and formation energy", "method": {"name": "r²SCAN", "program": "dft", "known_error": "On alloys and other crystals with few anions or none in our tests, it missed measured formation enthalpies by 0.05 eV per atom and volumes by 1.5% on average. Its competing phases and elements may have used any of our builds. Put on one zero, their energies agreed within 0.13 meV per atom in nine of ten, but about one magnetic run in fifty ended in another state."}, "notes": ["A learned potential took the relaxation's first steps, and DFT finished it. No distortion of lower symmetry was looked for, except any that an order of spins or orbitals brings, so the crystal may be unstable against one.", "The values with spin–orbit coupling rest on a further run, with no atom moved. All the others leave it out.", "The hull is built from a list of measured and predicted phases of these elements, in the same method. Most of those were relaxed by a learned potential and then loosely by DFT, which in a few left the potential's cell as it was.", "In our tests the cohesive energies of 22 transition metals missed by 0.4 eV per atom on average, and a compound carries its elements' errors in proportion.", "The states at the Fermi level are averaged over about 0.1 eV.", "The formation energy is relative to hcp Y (ferromagnetic in r²SCAN, unlike the real metal; the moments lower that metal by about 40 meV per Y atom), bcc Ta and α-Ga.", "Our list of phases has no other structure of this formula, so none was compared."], "values": {"formation_energy_eV_per_atom": -0.466, "energy_above_hull_meV_per_atom": 50, "cohesive_energy_eV_per_atom": 4.95, "band_gap_eV": 0.0, "states_at_fermi_level_per_eV_per_atom": 0.35, "unenhanced_sommerfeld_coefficient_mJ_per_K2_per_mol_of_atoms": 0.83, "density_g_per_cm3": 9.74, "volume_Å3_per_atom": 17.77, "magnetic_order": "none", "formation_energy_with_spin_orbit_eV_per_atom": -0.468, "band_gap_with_spin_orbit_eV": 0.0, "states_at_fermi_level_with_spin_orbit_per_eV_per_atom": 0.36, "dimensions_of_bonding": 3, "is_polar": false, "nearest_neighbours_Å": {"Ga–Ga": 2.62, "Ta–Ta": 2.76, "Y–Ga": 2.9}, "neighbours": {"Y": "12 Ga (4 at 2.90 and 8 at 3.32 Å) and 8 Ta at 3.63 Å", "Ta": "2 Ta at 2.76 Å, 8 Ga at 2.79 Å and 4 Y at 3.63 Å", "Ga": "4 Ga (2 at 2.62 and 2 at 2.95 Å), 4 Ta at 2.79 Å and 3 Y (1 at 2.90 and 2 at 3.32 Å)"}, "lowest_mixture_of_other_formulas": [{"formula": "YGa2", "space_group": "P6/mmm", "share_of_atoms": 0.429, "formation_energy_eV_per_atom": -0.773, "structure_is_from": "the Materials Project"}, {"formula": "Ta3Ga2", "space_group": "P4/mbm", "share_of_atoms": 0.394, "formation_energy_eV_per_atom": -0.364, "structure_is_from": "the Materials Project"}, {"formula": "Ta5Ga13", "space_group": "Cmmm", "share_of_atoms": 0.177, "formation_energy_eV_per_atom": -0.232, "structure_is_by_analogy": true}], "energy_above_that_mixture_meV_per_atom": 50}, "structure": {"cell": {"a": 6.712, "c": 5.522}, "sites": [["Y", "2a", 0, 0, 0], ["Ta", "4d", 0, 0.5, 0.25], ["Ga", "8h", 0.3052, 0.3052, 0]], "relaxed_in": "r²SCAN", "before_relaxation": {"source": "a calculated one, made by putting other elements into a structure from the Materials Project or the Crystallography Open Database and relaxing it with the learned potential PET-OMat", "space_group": "I4/mmm", "cell": {"a": 6.779, "c": 5.552}, "sites": [["Y", "2a", 0, 0, 0], ["Ta", "4d", 0, 0.5, 0.25], ["Ga", "8h", 0.3039, 0.3039, 0]]}}, "notes_on_the_results": {"notes": ["No lower state came from starting with parallel spins."]}, "run_times": {"relaxation_and_ground_state": ["The learned potential PET-MAD, first guess at the structure, which DFT may not use (7 atoms): 10 s on 4 vCPUs (Intel Xeon).", "r²SCAN single point, 5 runs (7 atoms): from 6 s (256 k-points, light settings) to 9 s (72 k-points, spin-polarised) on 4 vCPUs, summing to 35 s.", "r²SCAN relaxation, 2 runs (7 atoms): 13 s (9×9×9 k-mesh, 4 steps) and 16 s (7×7×7 k-mesh, 5 steps) on 4 vCPUs (Intel Xeon).", "r²SCAN single point with band energies (7 atoms, 7×7×7 k-mesh, bands at 163 k-points): 12 s on 4 vCPUs (Intel Xeon 6975P-C).", "r²SCAN single point with density of states (7 atoms, 192 k-points, 1,536-point k-mesh for the density of states): 6 s on 4 vCPUs (AMD EPYC 9R45).", "r²SCAN+SOC single point with density of states (7 atoms, 192 k-points, 1,536-point k-mesh for the density of states): 13 s on 16 vCPUs (AMD EPYC).", "Together these used 9.6 vCPU-minutes."]}}